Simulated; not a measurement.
{"formula": "KInS2", "space_group": "R-3m", "property": "spin–orbit splittings at the band edges", "method": {"name": "r²SCAN with spin–orbit coupling", "program": "dft", "known_error": "In our tests on 11 semiconductors with no atom heavier than tellurium, r²SCAN's split-off energies were typically 5% under the measured ones (in Carrier and Wei, arXiv:cond-mat/0403409), while its gaps are usually too narrow, and its spin splittings have had only one test against measurement (Sakano et al., arXiv:1205.3005)."}, "notes": ["The bands, and so the gap, were made self-consistent with spin–orbit coupling, with no atom moved.", "The crystal has an inversion, which with time reversal keeps every level twofold, so no band's spins are split.", "Coordinates of k are in the reciprocal axes of the conventional cell.", "The remaining notes are on the crystal's structure and ground state.", "The gap in r²SCAN is typically 20 to 30% too narrow, by our tests."], "caution": "The crystal's structure or ground state is in some doubt; see the notes after the results.", "values": {"r²SCAN_gap_without_the_coupling_eV": 2.51, "r²SCAN_gap_with_the_coupling_eV": 2.5, "valence_top_at": "near k = (0, 0.15, 0.47)", "conduction_bottom_at": "Γ", "valence_spin_splitting_meV": 0, "valence_spin_splitting_coefficient_α_eV_Å": 0, "conduction_spin_splitting_meV": 0, "conduction_spin_splitting_coefficient_α_eV_Å": 0}, "structure": {"cell": {"a": 3.9, "c": 21.848}, "sites": [["K", "3a", 0, 0, 0], ["In", "3b", 0, 0, 0.5], ["S", "6c", 0, 0, 0.232]], "relaxed_in": "r²SCAN", "starting_structure": "a calculated one from the Materials Cloud three-dimensional crystals database, as copied in the data set Massive Atomic Diversity"}, "ground_state": {"method": "r²SCAN", "program": "dft", "energy_above_hull_meV_per_atom": 34, "magnetic_order": "none"}, "notes_on_the_results": {"notes": ["Without the coupling, neither edge is a threefold level that lies clear of the other bands, so no split-off energy is given.", "The remaining notes are on the crystal's structure and ground state.", "The crystal lies 34 meV per atom above another structure of this formula, a measured one (COD 8104474) in space group C2/c."]}, "run_times": {"this_property": ["r²SCAN+SOC single point with band energies (4 atoms, 108 k-points, with a search for the band edges over many further k-points): 5 s on 16 vCPUs (AMD EPYC)."]}}